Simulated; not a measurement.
{"film": "Rh", "face": "Rh(211)", "precursor": "Rh(CH2CHCHCH2)Cp", "co_reactants": ["O3", "H2"], "abbreviations": {"CpH": "cyclopentadiene, C5H6", "Cp": "cyclopentadienyl, C5H5"}, "about": "A calculated cycle of thermal atomic layer deposition (ALD), in growth on one face of the film itself, so it says nothing of nucleation on another material. Its values are calculated, and use a measurement only where they say so. The precursor and the process may never have been tried, and volatility wasn't calculated. * marks an adsorbed species, (g) a gas and (s) a solid. Formulas show which atoms are joined, and no multiple bonds.", "caveat": "In rev-vdW-DF2's tests of this slab with Cl, CO and an adatom, a finer k-mesh than the energies' moved an energy of adsorption by up to 0.02 eV (1.3%), a wider cell (where the site was the same) by 0.006 eV (0.4%), and more held layers by 0.03 eV (1.7%), where the percentages are of those energies' mean size. The clean slab has no moment in rev-vdW-DF2, but r²SCAN+rVV10 has a magnetic state that is 2 meV an atom lower, which isn't used.", "series": ["Thermal ALD on Rh(211) with O3 and then H2, in which the metal's precursor changes", "Thermal ALD on Rh(211) from Rh(CH2CHCHCH2)Cp, in which the co-reactant changes", "Thermal ALD from Rh(CH2CHCHCH2)Cp and O3 and then H2, in which the film or its face changes"], "conditions": "Rh(CH2CHCHCH2)Cp at 10 Pa for 2 s, then O3 at 100 Pa for 10 s, then H2 at 100 Pa for 10 s, each followed by 5 s in vacuum.", "method": {"slab": "The slab was cut from the crystal at rev-vdW-DF2's lattice (a = 3.811 Å), and is 8.4 Å thick, with its lowest 50% of atoms held. It has (111) terraces three atoms wide, between (100) steps.", "dft": "Plane-wave PAW DFT in our DFT code. Each adsorbed fragment and each step was calculated alone on a slab about 11 to 14 Å wide. Learned potentials proposed poses and paths, and rev-vdW-DF2 gave the structures and the adsorbates' harmonic vibrations. r²SCAN+rVV10, optB88-vdW and RPBE are single points on those. optB88-vdW is close kin to rev-vdW-DF2, so their agreement shows little. RPBE has no dispersion, and can leave a molecule unbound on those structures, which acts as a false barrier to its landing, so its kinetics means little for bulky precursors.", "network": "The steps were listed by rule: the loss of each ligand, the scissions of small fragments, chosen transfers of H and of ligands, and the ways to volatile products. A step outside that list may be faster. A metal complex or silane that any of our cycles doses is taken only in the pose in which it lands, even where a step makes it on the face. Some have a form that is lower by 0.2 to about 2 eV, so such a step can be far too slow. A larger ligand breaks down only by the one or two routes that a rough search with the learned potential PET-MAD found easiest, and takes H in one order. That choice matters: for one Ru precursor, adding other cycles' carbon fragments cut the growth 7 to 600 times, and the precursor's own deposition thousands of times.", "rates": "Harmonic transition-state theory, on the adsorbates' own modes less a saddle's lowest, with those under 50 cm⁻¹ raised to that, and ideal gases with their full entropy. There's no tunnelling, and equivalent paths count once. Diffusion and a molecule's landing in its adsorbed state are assumed to have no barrier. An atom joins or leaves a solid, with no barrier, as a bare adatom. On a flat face a lone one usually lies well above the solid, so the last ligand may leave more easily at a real step or island. A metal atom can also do so with one of the face's O, as at a kink, and in a further run with one halogen. Either can give etching, which may or may not be real. Where DFT's layers of a compound film's own elements, or of Al or Zn, gather into islands, atoms also pass straight between those and the solids, which can speed etching as well as growth, though a step's values are a lone adatom's. Other atoms first have to leave theirs.", "simulation": "Our own mean-field rate equations, with 15 sites a nm² and nothing fitted to measurements, ran from the clean face for up to 100 cycles. Residues can go on building up for thousands, so even a growth that isn't marked as still changing may later fall, or stop. By-products never return, one with a metal, Si or B but no C or H leaves no faster than its vapour pressure in that functional allows (where it isn't also a reactant, and the calculated solids and 100 Pa of O2 can make it up; RPBE's is often many powers of ten above the others', and can give false etching), and the face keeps its structure. In a cycle, residues stay on top and block the face, and a solid that their chemical potentials favour is only noted. The precursor was also run by itself, on the steps that all its cycles on this face share, and once more with its metal's carbides, nitrides, oxides and phosphides free to grow and one atomic layer of the film within reach. Any carbon of its own can also become graphite, with no barrier, in a third such run, and in no other. In those three its own O, and its N except on a nitride, are crowded as its other fragments are. No other solid has a surface of its own, so the model can miss the growth of an oxide that ends a real window. The cycles ended sooner only where they repeated exactly, or were very slow to integrate. Any others are marked as still changing if their deposit varied by over 5% plus 0.005 atoms a nm² in the last 30, unless they swing. A swing's mean can depend on the time steps. Bare foreign adatoms that are under 1e-20 a site name no solid, unless the face also holds islands of them, or bare carbon chains.", "crowding": "A fragment's binding weakens as in DFT's layers of it, or of one with the same two or more atoms other than H, and steeply beyond the densest, which a small cell can make too sharp for a large ligand. Any other, and NH3, is raised by the layer's spreading pressure times its van der Waals footprint, and if it's volatile by at most its binding. Any attraction in DFT's layers is left out, unless single atoms gather into islands. A gas with a calculated vapour pressure counts as volatile above 1e-4 Pa, a sharp switch that can itself start or stop the growth. Only this cycle's own layers lend their curves, so another cycle on this face may crowd the same fragment differently. A molecule that may lie on top of the layer takes almost no room, so one that evaporates slowly can pile up past a layer. A metal complex's saddle is raised as its reactants are, and any other by the mean of its two sides. There are no hydrogen bonds between unlike species, so NH3 and H2O are hindered too much. In 5678 of our rev-vdW-DF2 calculations of a fragment or a saddle in a layer of another, made after this rule was chosen, the mean rise was 0.52 eV, and 0.80 eV by this rule, whose mean error was 0.50 eV (77% of the rises' mean size). 40% of those layers were of O, CO, Cl or F, and 75% on pure metals. A full layer can jam, since a step's products need their whole size in it, which can give a false lack of growth. Growth can be very sensitive to those sizes: making one residue 7% smaller cut one cycle's a hundredfold, and giving fragments that differ only in H their own sizes, in place of one, moved some onsets by over 200 K, in several functionals alike. The model also assumes that H crowds only H, that bare metal atoms crowd only each other, that a co-reactant's own O, N, halogen, Si, B, Al or Zn species crowd only each other (but for O beside a halide or oxide precursor), and that all the rest crowd each other. In DFT's layers those groups do crowd each other. The assumption stands in for a real layer's defects and for reactions on top of it, so the groups' amounts can add up to more than a real face holds. One further run has a single group. Where a layer was calculated in two cells, and its lone fragment binds more strongly in the wider one than in the narrower, that gain is left out, as is any smaller repulsion."}, "checks_against_measurements": ["This model missed our pass mark against published processes (70% of each outcome right, and temperatures within 50 K, better than guessing their median and 75% in order). So did an earlier version, whose cases guided its changes. It ran at its own doses, on flat faces, and is fitted to no case, but wasn't built blind to any. Growth counted, self-limited or not, at any temperature that the paper tried, unless one foreign solid stayed favoured. The figures are rev-vdW-DF2's. Its new cases are too few for a pass. Of 6 processes that grew the metal, it grew it in 3, but all of those are just old cases with one more dose. In 6 that grew an oxide or a nitride, it grew no metal, but nothing else either. For 7 precursors, its temperatures of decomposition were a mean 219 K from the published ones (42% of the absolute temperature; +162 K with its sign), or 120 K (23%; +40 K) if their carbon can become graphite, against 85 K for guessing their median. Many of the published ones are only upper bounds, and one is disputed. On the old cases, which are no test of the changes, it grew the metal in 19 of the 24 that did (RPBE in 4, and rev-vdW-DF2 in 2 if every adsorbate crowds every other), and wrongly in 3 of the 11 that didn't. It was off by 78 K (16%; +58 K) in 18 lowest reported temperatures of growth, against 47 K for guessing, and by 267 K (50%; +255 K) in 8 of decomposition, or 126 K (24%; +37 K) with graphite, against 86 K. Temperatures outside 50 to 650 °C count as those ends, and without graphite 9 of the 15 precursors didn't decompose below 650 °C. Most of the processes that grew the metal burn the ligands of Ru, Rh or Ir, and none confirms the model's growth from a chloride, or of a silicide or an aluminide.", "Against the tabulated enthalpies of 26 whole reactions of 12 precursors (halides, carbonyls and RuO₄), for each molecule of precursor, the mean absolute error was 1.57 eV (47% of the mean size) in rev-vdW-DF2, 1.59 (47%) in r²SCAN+rVV10, 1.94 (57%) in optB88-vdW and 1.76 (52%) in RPBE. Every one was too far uphill in every method, so the methods' spread doesn't show this error. VASP repeated three of them in all but RPBE, and was a further 0.05 to 0.36 eV uphill (2% to 13% of the error). In rev-vdW-DF2, 93 differences between them of over 0.3 eV (5.1 on average) were 15% off, and 95% had the right sign. So rev-vdW-DF2 missed our pass mark (0.5 eV and 15%). For 3 that burn two precursors' ligands, the mean absolute error was 5.53 eV (8.9% of the mean size) in rev-vdW-DF2, 4.46 (7.1%) in r²SCAN+rVV10, 5.67 (9.1%) in optB88-vdW and 4.88 (7.8%) in RPBE. So rev-vdW-DF2 missed our pass mark (the same).", "Against 15 barriers of small molecules on Ru, Rh, Ir and NiAl, derived from measurements (three are those of functionals that match molecular beams, one of them RPBE), the mean absolute error was 0.41 eV (46% of the mean size) in rev-vdW-DF2, 0.50 (55%) in r²SCAN+rVV10, 0.35 (39%) in optB88-vdW and 0.16 (18%) in RPBE. On average rev-vdW-DF2 put the 7 from the gas 0.56 eV (77%) too low, the 5 splittings on the surface 0.29 eV (31%) too low and the 3 recombinations 0.28 eV (22%) too high. In rev-vdW-DF2, 29 differences between them of over 0.2 eV (0.87 on average) were 58% off, and 86% had the right sign. So rev-vdW-DF2 missed our pass mark (0.2 eV and 25%, with differences under 50% off and 85% right in sign). RPBE met it. Trends between faces are barely tested. No measured case had a halogen, a precursor or a large ligand, or was on Mo or a silicide.", "Against 9 binding energies of H, O and small molecules on Ru, Rh and Ir, derived from measurements, the mean absolute error was 0.33 eV (29% of the mean size) in rev-vdW-DF2, 0.49 (43%) in r²SCAN+rVV10, 0.33 (29%) in optB88-vdW and 0.29 (25%) in RPBE. In rev-vdW-DF2, all of them were too strong. RPBE's error is mostly that of NH₃ and two alkanes, which it binds too weakly or not at all. In rev-vdW-DF2, 7 differences between them of over 0.2 eV (0.61 on average) were 25% off, and 100% had the right sign. So rev-vdW-DF2 missed our pass mark (0.2 eV and 25%, with differences under 50% off and 85% right in sign). Trends between faces are barely tested. No measured case had a halogen, a precursor or a large ligand, or was on Mo or a compound."], "this_network": {"fragments": 87, "steps": {"with a saddle": 152, "with no saddle on their lowest proposed path": 4, "with an estimated top": 4}, "layers": 13}, "how_steps_are_given": "Each functional's list is the reaction energy and the barrier (electronic, in eV), and log10 of the rate constant per second at 200, 300 and 400 °C. All are for the bare face, and count from reactants that lie apart, so crowding changes them. A rate is the constant times each reactant's coverage, and a landing's is for one site at its dose's pressure. The bonds and the prefactor are rev-vdW-DF2's, and the prefactor goes with the electronic barrier at 300 °C. The lists of fastest steps rank only scissions, chosen transfers and desorption, and not additions or most other reverse steps, which may be faster.", "cycle": {"simulation": "rev-vdW-DF2's at 275 °C", "outcome": "self-limited growth", "its last cycle's balance for each Rh atom, to two figures, without traces but with side reactions, which an endless supply of gas can make huge": "Rh(CH2CHCHCH2)Cp(g) + 25000 O3(g) + 5.7 H2(g) → Rh(s) + 0.64 CH2CHCHCH2(g) + 6.4 CO2(g) + 38000 O2(g) + 9.2 H2O(g)", "route": "One closed route along that cycle's net flows, for one unit of Rh. Others run beside it, so its net reaction needn't be the balance. On balance this route takes up no H2.", "net": {"reaction": "Rh(CH2CHCHCH2)Cp(g) + 47/2 O3(g) → Rh(s) + 9 CO2(g) + 47/2 O2(g) + 11/2 H2O(g)", "electronic energy, and free energy at 200, 300 and 400 °C with each gas at 1 bar, in eV": {"rev-vdW-DF2": [-80.89, -89.71, -91.66, -93.55], "r²SCAN+rVV10": [-91.99, -100.81, -102.76, -104.65], "optB88-vdW": [-82.15, -90.98, -92.92, -94.81], "RPBE": [-83.87, -92.69, -94.64, -96.53]}, "agreement": "The functionals agree on the sign at 300 °C, where they differ by up to 11.10 eV, or 12% of its mean size.", "by_other_methods": {"about": "Enthalpy at 298 K, partly from measurement. The gases and the solid's free atoms are in each method, in Gaussians, with rev-vdW-DF2's vibrations. The atoms condense by their elements' measured enthalpies of sublimation (CRC Handbook, 2000), and a compound forms from its elements in rev-vdW-DF2. It has no spin–orbit coupling, whose lowering of a heavy atom would put deposition further downhill. No rate or simulation uses it. Against the tabulated enthalpies of 12 reductions of gaseous halides and oxides by H₂, the mean absolute error was 0.46 eV (20% of the mean size) in ωB97M-V, 0.55 (23%) in ωB97M(2) and 0.35 (15%) in CCSD(T). So ωB97M-V missed our pass mark (0.5 eV and 15%). On the 26 reactions by which the slabs' methods were checked, the mean absolute error was 0.72 eV (21% of the mean size) in ωB97M-V, 0.85 (25%) in ωB97M(2) and 0.32 (9.4%) in CCSD(T). On the 3 that burn ligands, the mean absolute error was 1.68 eV (2.7% of the mean size) in ωB97M-V, 1.68 (2.7%) in ωB97M(2) and 0.32 (2.1%) in CCSD(T) (on the 1 that gave a value). No scored case had Rh or Ir.", "enthalpy_at_25_°C_eV": {"CCSD(T)": -89.51, "ωB97M-V": -96.89, "ωB97M(2)": -95.5}}}, "doses": [{"dose": "Rh(CH2CHCHCH2)Cp", "sum": "Rh(CH2CHCHCH2)Cp(g) → Rh(s) + CCHCHCC* + CHCHC* + 7/2 H2(g) + C*", "steps": [{"step": "Rh(CH2CHCHCH2)Cp(g) → Rh(CH2CHCHCH2)(Cp)*", "rev-vdW-DF2": [-3.84, 0.0, 3.7, 3.7, 3.7], "r²SCAN+rVV10": [-4.38, 0.0, 3.7, 3.7, 3.7], "optB88-vdW": [-3.79, 0.0, 3.7, 3.7, 3.7], "RPBE": [-1.25, 0.0, 3.7, 3.7, 3.7]}, {"step": "Rh(CH2CHCHCH2)(Cp)* → Rh(Cp)* + CH2CHCHCH2*", "note": "Its top is the highest of several saddles.", "rev-vdW-DF2": [-1.41, 0.08, 12.5, 12.6, 12.7], "r²SCAN+rVV10": [-1.5, 0.08, 12.4, 12.5, 12.6], "optB88-vdW": [-1.37, 0.09, 12.3, 12.4, 12.5], "RPBE": [-1.75, 0.06, 12.7, 12.7, 12.8], "bonds_at_the_saddle": "Rh–C 2.26 Å", "log10_prefactor": 13.3}, {"step": "Rh(Cp)* → Rh* + (Cp)*", "rev-vdW-DF2": [0.12, 0.44, 8.0, 8.8, 9.4], "r²SCAN+rVV10": [0.14, 0.46, 7.9, 8.7, 9.3], "optB88-vdW": [0.11, 0.43, 8.1, 8.9, 9.5], "RPBE": [0.16, 0.58, 6.6, 7.6, 8.4], "bonds_at_the_saddle": "Rh–C 2.90 Å", "log10_prefactor": 12.7}, {"step": "(Cp)* → cyclo[CCHCHCHCH]* + H*", "rev-vdW-DF2": [0.12, 0.76, 6.8, 8.0, 8.8], "r²SCAN+rVV10": [-0.07, 0.64, 8.1, 9.1, 9.7], "optB88-vdW": [0.25, 0.91, 5.2, 6.7, 7.7], "RPBE": [0.53, 1.18, 2.4, 4.4, 5.7], "bonds_at_the_saddle": "C–H 1.58 Å", "log10_prefactor": 14.7}, {"step": "cyclo[CCHCHCHCH]* → cyclo[CCCHCHCH]* + H*", "rev-vdW-DF2": [0.24, 0.83, 5.5, 6.8, 7.7], "r²SCAN+rVV10": [0.27, 0.91, 4.6, 6.1, 7.1], "optB88-vdW": [0.27, 0.9, 4.8, 6.2, 7.3], "RPBE": [0.31, 0.83, 5.5, 6.8, 7.8], "bonds_at_the_saddle": "C–H 1.57 Å", "log10_prefactor": 14.1}, {"step": "cyclo[CCCHCHCH]* → CCHCHCHC*", "rev-vdW-DF2": [-1.0, 0.44, 9.0, 9.8, 10.3], "r²SCAN+rVV10": [-1.07, 0.44, 9.1, 9.8, 10.4], "optB88-vdW": [-1.0, 0.48, 8.6, 9.4, 10.0], "RPBE": [-1.07, 0.36, 9.9, 10.5, 10.9], "bonds_at_the_saddle": "C–C 1.85 Å", "log10_prefactor": 13.7}, {"step": "CH2CHCHCH2* → CH2CHCCH2* + H*", "rev-vdW-DF2": [0.47, 0.96, 3.7, 5.2, 6.3], "r²SCAN+rVV10": [0.45, 0.99, 3.3, 4.9, 6.1], "optB88-vdW": [0.56, 1.02, 3.0, 4.7, 5.9], "RPBE": [0.91, 1.15, 1.6, 3.5, 4.9], "bonds_at_the_saddle": "C–H 1.64 Å", "log10_prefactor": 13.6}, {"step": "CCHCHCHC* → CCHCHCC* + H*", "rev-vdW-DF2": [0.41, 1.03, 3.8, 5.5, 6.7], "r²SCAN+rVV10": [0.3, 0.99, 4.3, 5.9, 7.0], "optB88-vdW": [0.52, 1.15, 2.6, 4.5, 5.9], "RPBE": [0.51, 1.13, 2.8, 4.7, 6.0], "bonds_at_the_saddle": "C–H 1.72 Å", "log10_prefactor": 14.6}, {"step": "CH2CHCCH2* → CH2CHCCH* + H*", "rev-vdW-DF2": [-0.5, 0.35, 10.6, 11.1, 11.4], "r²SCAN+rVV10": [-0.63, 0.28, 11.4, 11.7, 11.9], "optB88-vdW": [-0.41, 0.48, 9.2, 9.9, 10.4], "RPBE": [-0.44, 0.43, 9.8, 10.4, 10.8], "bonds_at_the_saddle": "C–H 1.43 Å", "log10_prefactor": 14.1}, {"step": "CH2CHCCH* → CHCHCCH* + H*", "rev-vdW-DF2": [-0.03, 0.56, 8.4, 9.3, 9.9], "r²SCAN+rVV10": [-0.13, 0.59, 8.1, 9.0, 9.7], "optB88-vdW": [0.04, 0.59, 8.1, 9.0, 9.7], "RPBE": [0.07, 0.52, 8.8, 9.6, 10.2], "bonds_at_the_saddle": "C–H 1.59 Å", "log10_prefactor": 14.2}, {"step": "CHCHCCH* → CHCHC* + CH*", "rev-vdW-DF2": [-0.59, 0.63, 6.2, 7.3, 8.2], "r²SCAN+rVV10": [-0.68, 0.66, 5.9, 7.1, 7.9], "optB88-vdW": [-0.54, 0.62, 6.3, 7.4, 8.2], "RPBE": [-0.61, 0.57, 6.8, 7.8, 8.6], "bonds_at_the_saddle": "C–C 2.39 Å", "log10_prefactor": 12.9}, {"step": "CH* → C* + H*", "rev-vdW-DF2": [-0.16, 0.72, 6.8, 7.9, 8.7], "r²SCAN+rVV10": [-0.24, 0.72, 6.8, 7.9, 8.7], "optB88-vdW": [-0.09, 0.81, 5.8, 7.1, 8.0], "RPBE": [-0.11, 0.77, 6.2, 7.5, 8.3], "bonds_at_the_saddle": "C–H 1.37 Å", "log10_prefactor": 14.2}, {"step": "2 H* → H2*, with no saddle by assumption", "times": "7/2", "note": "Many starts of H2* fell apart as they relaxed on the learned potential PET-MAD, so the simulation lets it split and rejoin with no saddle, beside any path that has one. DFT didn't test that.", "reaction_energy_eV": {"rev-vdW-DF2": 0.54, "r²SCAN+rVV10": 0.6, "optB88-vdW": 0.52, "RPBE": 0.48}}, {"step": "H2* → H2(g)", "times": "7/2", "rev-vdW-DF2": [0.59, 0.59, 8.3, 9.3, 10.0], "r²SCAN+rVV10": [0.75, 0.75, 6.5, 7.8, 8.7], "optB88-vdW": [0.52, 0.52, 9.0, 9.8, 10.4], "RPBE": [0.38, 0.38, 10.5, 11.1, 11.5], "log10_prefactor": 14.4}, {"step": "Rh* → Rh(s)", "reaction_energy_eV": {"rev-vdW-DF2": -0.4, "r²SCAN+rVV10": -0.39, "optB88-vdW": -0.38, "RPBE": -0.34}}]}, {"dose": "O3", "sum": "CCHCHCC* + 47/2 O3(g) + CHCHC* + C* → 9 CO2(g) + 47/2 O2(g) + 2 H2O(g) + 7/2 O*", "steps": [{"step": "CCHCHCC* → CCHCHC* + C*", "rev-vdW-DF2": [-0.3, 1.31, -0.2, 2.2, 3.9], "r²SCAN+rVV10": [-0.46, 1.33, -0.4, 2.0, 3.7], "optB88-vdW": [-0.18, 1.4, -1.1, 1.4, 3.2], "RPBE": [-0.21, 1.4, -1.1, 1.4, 3.2], "bonds_at_the_saddle": "C–C 2.03 Å", "log10_prefactor": 13.7}, {"step": "O3(g) → O3*", "times": "47/2", "rev-vdW-DF2": [-3.05, 0.0, 5.1, 5.0, 5.0], "r²SCAN+rVV10": [-3.37, 0.0, 5.1, 5.0, 5.0], "optB88-vdW": [-3.12, 0.0, 5.1, 5.0, 5.0], "RPBE": [-2.37, 0.0, 5.1, 5.0, 5.0]}, {"step": "O3* → O2* + O*, with no saddle by assumption", "times": "47/2", "note": "Many starts of O3* fell apart as they relaxed on the learned potential PET-MAD, so the simulation lets it split and rejoin with no saddle, beside any path that has one. DFT didn't test that.", "reaction_energy_eV": {"rev-vdW-DF2": -2.81, "r²SCAN+rVV10": -2.96, "optB88-vdW": -2.83, "RPBE": -2.73}}, {"step": "CCHCHC* + O* → CCHCHCO*", "rev-vdW-DF2": [0.19, 1.17, 0.2, 2.3, 3.9], "r²SCAN+rVV10": [0.28, 1.21, -0.2, 2.1, 3.6], "optB88-vdW": [0.14, 1.19, 0.0, 2.2, 3.8], "RPBE": [0.21, 1.35, -1.7, 0.8, 2.6], "bonds_at_the_saddle": "C–O 1.86 Å", "log10_prefactor": 12.7}, {"step": "CCHCHCO* → CHCHC* + CO*", "rev-vdW-DF2": [-1.01, 0.23, 11.3, 11.8, 12.1], "r²SCAN+rVV10": [-1.1, 0.21, 11.5, 11.9, 12.2], "optB88-vdW": [-1.05, 0.22, 11.4, 11.8, 12.2], "RPBE": [-1.38, 0.0, 13.0, 13.1, 13.1], "bonds_at_the_saddle": "C–C 1.77 Å", "log10_prefactor": 13.8}, {"step": "CHCHC* + O* → CHCHCO*", "times": "2", "rev-vdW-DF2": [0.47, 1.35, -1.5, 0.9, 2.7], "r²SCAN+rVV10": [0.49, 1.38, -1.9, 0.7, 2.5], "optB88-vdW": [0.41, 1.37, -1.8, 0.7, 2.5], "RPBE": [0.44, 1.55, -3.6, -0.8, 1.2], "bonds_at_the_saddle": "C–O 1.95 Å", "log10_prefactor": 12.8}, {"step": "CHCHCO* → C2H2* + CO*", "times": "2", "rev-vdW-DF2": [-1.02, 0.44, 9.1, 9.8, 10.4], "r²SCAN+rVV10": [-1.07, 0.43, 9.2, 9.9, 10.5], "optB88-vdW": [-0.97, 0.51, 8.3, 9.2, 9.9], "RPBE": [-1.09, 0.49, 8.6, 9.4, 10.0], "bonds_at_the_saddle": "C–C 1.77 Å", "log10_prefactor": 13.7}, {"step": "C2H2* + O* → CHCHO*", "times": "2", "rev-vdW-DF2": [0.53, 1.17, 0.1, 2.3, 3.8], "r²SCAN+rVV10": [0.64, 1.22, -0.4, 1.9, 3.5], "optB88-vdW": [0.42, 1.17, 0.2, 2.3, 3.9], "RPBE": [0.24, 1.29, -1.2, 1.2, 2.9], "bonds_at_the_saddle": "C–O 1.90 Å", "log10_prefactor": 12.6}, {"step": "CHCHO* → HCO* + CH*", "times": "2", "rev-vdW-DF2": [-0.44, 0.83, 4.6, 6.0, 7.0], "r²SCAN+rVV10": [-0.71, 0.81, 4.8, 6.2, 7.2], "optB88-vdW": [-0.21, 0.95, 3.3, 4.9, 6.1], "RPBE": [0.02, 1.05, 2.3, 4.1, 5.4], "bonds_at_the_saddle": "C–C 1.80 Å", "log10_prefactor": 13.3}, {"step": "O2* → O2(g)", "times": "47/2", "rev-vdW-DF2": [2.22, 2.22, -6.6, -2.6, 0.2], "r²SCAN+rVV10": [2.15, 2.15, -5.9, -2.0, 0.7], "optB88-vdW": [2.24, 2.24, -6.9, -2.8, 0.0], "RPBE": [1.64, 1.64, -0.4, 2.5, 4.5], "log10_prefactor": 16.9}, {"step": "CH* + O* → HCO*", "times": "2", "rev-vdW-DF2": [0.38, 1.07, 1.2, 3.2, 4.6], "r²SCAN+rVV10": [0.35, 1.11, 0.8, 2.8, 4.3], "optB88-vdW": [0.37, 1.05, 1.4, 3.3, 4.7], "RPBE": [0.5, 1.2, -0.2, 2.0, 3.6], "bonds_at_the_saddle": "C–O 1.87 Å", "log10_prefactor": 12.6}, {"step": "HCO* → CO* + H*", "times": "4", "rev-vdW-DF2": [-0.99, 0.09, 13.0, 13.1, 13.1], "r²SCAN+rVV10": [-0.93, 0.09, 13.0, 13.1, 13.1], "optB88-vdW": [-1.05, 0.11, 12.9, 13.0, 13.1], "RPBE": [-1.36, 0.05, 13.0, 13.1, 13.1], "bonds_at_the_saddle": "C–H 1.42 Å", "log10_prefactor": 13.9}, {"step": "C* + O* → CO*", "times": "2", "rev-vdW-DF2": [-0.45, 1.25, -0.7, 1.6, 3.3], "r²SCAN+rVV10": [-0.34, 1.33, -1.5, 1.0, 2.7], "optB88-vdW": [-0.59, 1.19, 0.0, 2.2, 3.7], "RPBE": [-0.75, 1.32, -1.4, 1.0, 2.8], "bonds_at_the_saddle": "C–O 2.04 Å", "log10_prefactor": 12.7}, {"step": "CO* + O* → CO2*", "times": "9", "rev-vdW-DF2": [0.62, 1.23, -1.0, 1.3, 2.9], "r²SCAN+rVV10": [0.47, 1.14, -0.1, 2.0, 3.5], "optB88-vdW": [0.7, 1.29, -1.7, 0.7, 2.4], "RPBE": [1.05, 1.63, -5.2, -2.2, -0.1], "bonds_at_the_saddle": "C–O 1.89 Å", "log10_prefactor": 12.1}, {"step": "CO2* → CO2(g)", "times": "9", "rev-vdW-DF2": [0.69, 0.69, 9.2, 10.5, 11.4], "r²SCAN+rVV10": [1.05, 1.05, 5.5, 7.4, 8.7], "optB88-vdW": [0.61, 0.61, 10.0, 11.2, 11.9], "RPBE": [-0.37, 0.0, 13.0, 13.1, 13.1], "log10_prefactor": 16.6}, {"step": "H* + O* → OH*", "times": "2", "rev-vdW-DF2": [-0.11, 0.82, 5.0, 6.4, 7.4], "r²SCAN+rVV10": [-0.13, 0.86, 4.5, 6.1, 7.1], "optB88-vdW": [-0.13, 0.88, 4.3, 5.9, 7.0], "RPBE": [-0.14, 0.95, 3.6, 5.3, 6.5], "bonds_at_the_saddle": "O–H 1.46 Å", "log10_prefactor": 13.6}, {"step": "OH* + H* → H2O*", "times": "2", "rev-vdW-DF2": [0.49, 1.13, 2.1, 4.1, 5.5], "r²SCAN+rVV10": [0.58, 1.23, 1.0, 3.2, 4.7], "optB88-vdW": [0.49, 1.18, 1.5, 3.6, 5.1], "RPBE": [0.4, 1.26, 0.7, 2.9, 4.5], "bonds_at_the_saddle": "O–H 1.38 Å", "log10_prefactor": 14.0}, {"step": "H2O* → H2O(g)", "times": "2", "rev-vdW-DF2": [0.65, 0.65, 8.3, 9.4, 10.0], "r²SCAN+rVV10": [0.8, 0.8, 6.8, 8.1, 8.9], "optB88-vdW": [0.65, 0.65, 8.3, 9.3, 10.0], "RPBE": [0.23, 0.23, 12.8, 13.0, 13.1], "log10_prefactor": 15.1}]}, {"dose": "H2", "sum": "7/2 H2(g) + 7/2 O* → 7/2 H2O(g)", "steps": [{"step": "H2(g) → H2*", "times": "7/2", "rev-vdW-DF2": [-0.59, 0.0, 5.8, 5.7, 5.7], "r²SCAN+rVV10": [-0.75, 0.0, 5.8, 5.7, 5.7], "optB88-vdW": [-0.52, 0.0, 5.8, 5.7, 5.7], "RPBE": [-0.38, 0.0, 5.8, 5.7, 5.7]}, {"step": "H2* → 2 H*, with no saddle by assumption", "times": "7/2", "note": "Many starts of H2* fell apart as they relaxed on the learned potential PET-MAD, so the simulation lets it split and rejoin with no saddle, beside any path that has one. DFT didn't test that.", "reaction_energy_eV": {"rev-vdW-DF2": -0.54, "r²SCAN+rVV10": -0.6, "optB88-vdW": -0.52, "RPBE": -0.48}}, {"step": "H* + O* → OH*", "times": "7", "values": "as above"}, {"step": "2 OH* → H2O* + O*", "times": "7/2", "rev-vdW-DF2": [0.6, 0.68, 6.3, 7.4, 8.1], "r²SCAN+rVV10": [0.72, 0.75, 5.6, 6.7, 7.6], "optB88-vdW": [0.62, 0.68, 6.3, 7.3, 8.1], "RPBE": [0.54, 0.8, 5.0, 6.3, 7.2], "bonds_at_the_saddle": "O–H 1.30 Å, H–O 1.16 Å", "log10_prefactor": 13.3}, {"step": "H2O* → H2O(g)", "times": "7/2", "values": "as above"}]}]}, "competing_reactions": {"fastest_steps_of_each_reactant_and_ligand": {"Rh(CH2CHCHCH2)(Cp)*": [{"step": "Rh(CH2CHCHCH2)(Cp)* → Rh(Cp)* + CH2CHCHCH2*", "values": "as above"}, {"step": "Rh(CH2CHCHCH2)(Cp)* → Rh(CH2CHCHCH2)* + (Cp)*", "note": "Its lowest proposed path only rose, with no saddle, so the barrier is a lower bound for that path.", "rev-vdW-DF2": [-1.2, 0.13, 11.5, 11.8, 11.9], "r²SCAN+rVV10": [-1.19, 0.12, 11.6, 11.8, 12.0], "optB88-vdW": [-1.2, 0.11, 11.7, 11.9, 12.1], "RPBE": [-1.53, 0.04, 12.4, 12.5, 12.6], "log10_prefactor": 12.9}, {"step": "Rh(CH2CHCHCH2)(Cp)* → Rh(cyclo[CCHCHCHCH])(CH2CHCHCH2)* + H*", "rev-vdW-DF2": [-0.98, 0.51, 8.5, 9.2, 9.8], "r²SCAN+rVV10": [-1.06, 0.5, 8.5, 9.3, 9.8], "optB88-vdW": [-0.87, 0.61, 7.4, 8.3, 9.0], "RPBE": [-1.02, 0.59, 7.6, 8.5, 9.2], "bonds_at_the_saddle": "C–H 1.64 Å", "log10_prefactor": 13.7}, {"step": "Rh(CH2CHCHCH2)(Cp)* → Rh(CH2CHCHCH2)Cp(g)", "rev-vdW-DF2": [3.84, 3.84, -23.7, -16.5, -11.4], "r²SCAN+rVV10": [4.38, 4.38, -29.4, -21.2, -15.5], "optB88-vdW": [3.79, 3.79, -23.1, -16.0, -11.1], "RPBE": [1.25, 1.25, 3.9, 6.3, 7.9], "log10_prefactor": 17.3}], "O3*": [{"step": "O3* → O2* + O*", "note": "Its lowest proposed path had no saddle. Any further barrier is the height of a pose on that path over the lowest one.", "rev-vdW-DF2": [-2.81, 0.03, 11.3, 11.3, 11.4], "r²SCAN+rVV10": [-2.96, 0.0, 13.0, 13.1, 12.9], "optB88-vdW": [-2.83, 0.03, 11.2, 11.3, 11.3], "RPBE": [-2.73, 0.51, 6.2, 7.2, 7.8], "log10_prefactor": 11.6}, {"step": "O3* → O3(g)", "rev-vdW-DF2": [3.05, 3.05, -16.2, -10.7, -6.8], "r²SCAN+rVV10": [3.37, 3.37, -19.6, -13.5, -9.2], "optB88-vdW": [3.12, 3.12, -17.0, -11.4, -7.4], "RPBE": [2.37, 2.37, -9.0, -4.7, -1.8], "log10_prefactor": 16.1}], "H2*": [{"step": "H2* → 2 H*", "rev-vdW-DF2": [-0.54, 0.01, 13.0, 13.1, 13.1], "r²SCAN+rVV10": [-0.6, 0.0, 13.0, 13.1, 13.1], "optB88-vdW": [-0.52, 0.03, 13.0, 13.1, 13.1], "RPBE": [-0.48, 0.02, 13.0, 13.1, 13.1], "bonds_at_the_saddle": "H–H 1.06 Å", "log10_prefactor": 13.2}, {"step": "H2* → H2(g)", "values": "as above"}], "CH2CHCHCH2*": [{"step": "CH2CHCHCH2* → CH2CHCCH2* + H*", "values": "as above"}, {"step": "CH2CHCHCH2* + O* → CH2CHCCH2* + OH*", "rev-vdW-DF2": [0.36, 1.68, -4.1, -1.3, 0.7], "r²SCAN+rVV10": [0.32, 1.74, -4.8, -1.9, 0.2], "optB88-vdW": [0.43, 1.75, -4.8, -1.9, 0.2], "RPBE": [0.77, 2.2, -9.7, -5.9, -3.2], "bonds_at_the_saddle": "C–H 1.39 Å, H–O 1.21 Å", "log10_prefactor": 13.5}, {"step": "CH2CHCHCH2* → CH2CHCHCH2(g)", "rev-vdW-DF2": [2.88, 2.88, -12.6, -7.4, -3.7], "r²SCAN+rVV10": [3.29, 3.29, -17.0, -11.0, -6.8], "optB88-vdW": [2.79, 2.79, -11.6, -6.5, -3.0], "RPBE": [1.74, 1.74, -0.4, 2.7, 4.9], "log10_prefactor": 18.0}], "(Cp)*": [{"step": "(Cp)* → cyclo[CCHCHCHCH]* + H*", "values": "as above"}, {"step": "(Cp)* + O* → cyclo[CCHCHCHCH]* + OH*", "rev-vdW-DF2": [0.01, 1.24, 1.2, 3.2, 4.7], "r²SCAN+rVV10": [-0.21, 1.21, 1.5, 3.5, 4.9], "optB88-vdW": [0.12, 1.33, 0.2, 2.4, 4.0], "RPBE": [0.39, 1.58, -2.4, 0.2, 2.1], "bonds_at_the_saddle": "C–H 1.45 Å, H–O 1.18 Å", "log10_prefactor": 14.1}]}, "the_precursor_alone": {"about": "One dose and purge of the precursor on the clean face at 400 °C, in rev-vdW-DF2's simulation.", "gases_given_off_less_taken_up_per_nm2": {"H2(g)": 6.0, "Rh(CH2CHCHCH2)Cp(g)": -2.2, "CH2CHCHCH2(g)": 0.76, "C2H2(g)": 0.16}, "left_on_each_nm2": {"CHCHC*": 2.9, "C2*": 2.3, "C*": 0.83, "CCHCHCHC*": 0.43}, "one_of_its_routes": "Rh(CH2CHCHCH2)Cp(g) → Rh(s) + CH2CHCHCH2(g) + CCHCHCHC* + H2(g)", "steps": [{"step": "Rh(CH2CHCHCH2)Cp(g) → Rh(CH2CHCHCH2)(Cp)*", "values": "as above"}, {"step": "Rh(CH2CHCHCH2)(Cp)* → Rh(Cp)* + CH2CHCHCH2*", "values": "as above"}, {"step": "Rh(Cp)* → Rh* + (Cp)*", "values": "as above"}, {"step": "(Cp)* → cyclo[CCHCHCHCH]* + H*", "values": "as above"}, {"step": "cyclo[CCHCHCHCH]* → cyclo[CCCHCHCH]* + H*", "values": "as above"}, {"step": "cyclo[CCCHCHCH]* → CCHCHCHC*", "values": "as above"}, {"step": "CH2CHCHCH2* → CH2CHCHCH2(g)", "values": "as above"}, {"step": "2 H* → H2*, with no saddle by assumption", "values": "as above"}, {"step": "H2* → H2(g)", "values": "as above"}, {"step": "Rh* → Rh(s)", "values": "as above"}]}, "by_thermodynamics": {"about": "Each reactant's most favourable overall reaction by itself or with the film, whatever its rate, among the calculated solids and this network's gases, by rev-vdW-DF2's free energy at 300 °C.", "Rh(CH2CHCHCH2)Cp": {"reaction": "Rh(CH2CHCHCH2)Cp(g) → Rh(s) + 25/4 C(s) + 11/4 CH4(g)", "electronic energy, and free energy at 200, 300 and 400 °C with each gas at 1 bar, in eV": {"rev-vdW-DF2": [-4.74, -5.7, -5.88, -6.05], "r²SCAN+rVV10": [-4.87, -5.83, -6.01, -6.18], "optB88-vdW": [-4.88, -5.84, -6.02, -6.19], "RPBE": [-3.77, -4.73, -4.91, -5.08]}, "agreement": "The functionals agree on the sign at 300 °C, where they differ by up to 1.11 eV, or 19% of its mean size."}, "O3": {"reaction": "3/2 Rh(s) + O3(g) → 3/2 RhO2(s)", "electronic energy, and free energy at 200, 300 and 400 °C with each gas at 1 bar, in eV": {"rev-vdW-DF2": [-5.55, -4.43, -4.21, -3.99], "r²SCAN+rVV10": [-6.35, -5.22, -5.01, -4.79], "optB88-vdW": [-5.94, -4.82, -4.6, -4.38], "RPBE": [-4.22, -3.1, -2.88, -2.67]}, "agreement": "The functionals agree on the sign at 300 °C, where they differ by up to 2.13 eV, or 51% of its mean size."}, "H2": "none"}, "decomposition_in_the_gas": {"method": "Single points in Gaussian bases in our DFT code, on PBE0-D3(BJ) structures, for the single steps that a search with the learned potential OrbMol-v2 found likeliest. Saddles have transition-state theory's rates, and bonds that break without one a ceiling, from rejoining at every collision. The rates are for 10 Pa of the vapour in 100 Pa of N2, and are forward ones alone, so less is lost where the products rejoin. Surfaces, chains and routes of several steps aren't counted, and can be far faster. Against 5 measured rates of silanes' and aluminium alkyls' eliminations at high pressure, the rates were off by a mean factor of 18.1 in ωB97M-V, 19.8 in PBE0-D3(BJ) and 86.0 in r²SCAN-D4. As free-energy barriers, in ωB97M-V, 8 differences between them of over 0.2 eV (0.68 on average) were 29% off, and 100% had the right sign. So ωB97M-V missed our pass mark (tenfold, with differences under 50% off and 85% right in sign). No transition metal's rate was checked, nor the slowing at low pressure. These rates aren't in the simulation.", "Rh(CH2CHCHCH2)Cp": {"fastest_at_400_°C": "Rh(CH2CHCHCH2)Cp → RhCp + CH2CHCHCH2", "doubts": ["Some of these results are doubtful; see the notes after them."], "log10 of a ceiling on the calculated channels' forward rate per second at 200, 300 and 400 °C": {"ωB97M-V": [-13.3, -7.4, -3.3], "PBE0-D3(BJ)": [-15.5, -9.2, -4.9], "r²SCAN-D4": [-17.8, -11.2, -6.5], "ωB97M(2)": [-20.0, -13.0, -8.1], "CCSD(T)": [-18.4, -11.7, -6.9]}, "notes_on_the_results": {"doubts": ["The fastest channel, Rh(CH2CHCHCH2)Cp → RhCp + CH2CHCHCH2, needs a change of spin, so its real rate may be lower by many powers of ten.", "ωB97M-V's energy of Rh(CH2CHCHCH2)Cp → RhCp + CH2CHCHCH2 is 47 kJ/mol below CCSD(T)'s 361 (both electronic), so the main value is unsure."]}}, "O3": {"fastest_at_400_°C": "O3 → O2 + O", "log10 of a ceiling on the calculated channels' forward rate per second at 200, 300 and 400 °C": {"ωB97M-V": [0.5, 1.8, 2.7], "PBE0-D3(BJ)": [0.5, 1.8, 2.7], "r²SCAN-D4": [-1.4, 0.2, 1.4], "ωB97M(2)": [0.3, 1.6, 2.5], "CCSD(T)": [-1.6, 0.1, 1.3]}}, "H2": {"fastest_at_400_°C": "H2 → 2 H", "log10 of a ceiling on the calculated channels' forward rate per second at 200, 300 and 400 °C": {"ωB97M-V": [-39.8, -31.6, -25.8], "PBE0-D3(BJ)": [-38.0, -30.1, -24.5], "r²SCAN-D4": [-39.4, -31.3, -25.6], "ωB97M(2)": [-39.8, -31.6, -25.8], "CCSD(T)": [-40.2, -31.9, -26.1]}}}}, "simulated_growth": {"about": "Simulated every 25 °C. Growth is the metal's atoms a nm² in the last cycle, and counts from 0.15. It's unlimited, as in chemical vapour deposition, if it's over 30 or if a dose of the precursor by itself still deposits over a quarter as much after 200 to 1,900 s of it, on the shared steps, which lack any traps or routes that this cycle's add. That deposit may then still be changing, by tenfold or more. What one reactant deposits otherwise is named at about that share, and etching is a net loss of the metal. Such rates assume an endless supply of gas. Self-limited growth needn't be saturated, since the cycle may clear the residues that stop a reactant by itself. A window is where growth is self-limited, the metal's share of the deposit is within 9 at.% of the film's, the precursor doesn't go on depositing with its residues, and no foreign solid is named. One is named only if it's favoured at the end of every dose (in unlimited growth, of the precursor's), among the elements and the incomplete set of compounds, nearly all binary, that were calculated. The face also has to hold over one atom a nm² of each of its foreign elements, even if only in whole ligands, so a solid may be favoured within a window too. Of several, the one that gains most for each of its atoms is named, though another may be more stable. Where the cycles swing, and no solid passes that test in all of them, one that passes it in over half of them is named. All four functionals put every checked deposition from a halide, a carbonyl or RuO4 too far uphill, by about half of its enthalpy's mean size, so a lack of growth, or etching, may be false even where they agree.", "doubt": "In the model all sites are alike, and each fragment and top has the best place that was found, so on this face every site can act as the step's edge, and the terraces have no paths of their own. As the precursor lands, a ligand already lets go of much of its hold on the metal, so its binding includes that, and its first barriers aren't those of the whole molecule. Whether a search finds such a form is partly chance, and can make similar precursors' binding differ by over 2 eV. The precursor's carbon has no sink in the model's main runs, so any that stays shuts the face, and limits the growth by assumption. A lack of deposition by the precursor alone, or a window's upper end, is therefore no sign that it's stable. In the other limit, if its carbon can also become graphite with no barrier, which may be too easy, the precursor alone first goes on depositing at 325 °C in rev-vdW-DF2. Only bare C atoms and chains become graphite, so any other fragments can jam the face, and delay that by over 100 K. RhO2 leaves as fast as its vapour pressure in the model allows at 375 to 650 °C in RPBE. That rate is an upper bound, and the pressure can be several powers of ten off, so any etching, onset or end of growth there is unsure. At 225 °C in rev-vdW-DF2; 225 to 250 °C in r²SCAN+rVV10; 225 °C in optB88-vdW the cycles don't settle, but swing, and their mean is given. Such swings need the model's uniform layer, and may not be real. Up to 400 °C the film is etched as RhO2 in only some functionals (400 °C in RPBE), so that may be their error. At 400 °C that gas's vapour pressure is about 1e-16 Pa in rev-vdW-DF2, 1e-21 Pa in r²SCAN+rVV10, 1e-17 Pa in optB88-vdW and 1e-4 Pa in RPBE. Near or below the simulated amounts of O*, DFT's layers rebuild the face or react, so their saturation is unsure, and a real face may go on reacting.", "rev-vdW-DF2": {"outcomes": {"50 to 125 °C": "no growth of Rh", "150 to 650 °C": "self-limited growth"}, "°C": [100, 150, 200, 250, 300, 350, 400], "Rh in a cycle": [0, 0.24, 1.3, 1.4, 2.5, 2.4, 2.5], "Rh from the precursor alone, with no sink for its carbon": [0, 0, 0, 0, 0, 0, 0], "Rh from the precursor alone, if its residues can form solids, and its carbon graphite, with no barrier": [0, 0.019, 0, 0, 0, 3.8, 3.8], "where_the_layer_swings_from_cycle_to_cycle_so_that_the_last_ones'_mean_is_given": "225 °C", "C left in broken ligands by its first dose": [19, 19, 19, 18, 17, 17, 16], "at_125_°C_where_the_cycles_give_no_growth": {"left_on_each_nm2": {"CCHCHCHC*": 3.4, "H*": 0.35, "CHC*": 0.15, "CCHCHCC*": 0.12}, "most_limiting_step": "CCHCHCHC* → CHCHC* + CHC*, in the dose and purge of H2. Its barrier on the bare face is 1.17 eV. Made ten times faster both ways, it raises the growth a few cycles later from 0.087 to 0.22, the most of 28 tried that pile up no residue. Over the last 20 of 200 more cycles the mean growth is 0.22 with that haste, and 0.087 without."}}, "r²SCAN+rVV10": {"outcomes": {"50 to 125 °C": "no growth of Rh", "150 to 650 °C": "self-limited growth"}, "°C": [100, 150, 200, 250, 300, 350, 400], "Rh in a cycle": [0, 0.31, 1.3, 1.4, 2.7, 2.3, 2.3], "Rh from the precursor alone, with no sink for its carbon": [0, 0, 0, 0, 0, 0, 0], "Rh from the precursor alone, if its residues can form solids, and its carbon graphite, with no barrier": [0, 0, 0.011, 0, 0, 0, 3.5], "where_the_layer_swings_from_cycle_to_cycle_so_that_the_last_ones'_mean_is_given": "225 to 250 °C", "C left in broken ligands by its first dose": [19, 19, 19, 18, 18, 17, 17], "at_125_°C_where_the_cycles_give_no_growth": {"left_on_each_nm2": {"H*": 5.5, "CCHCHCHC*": 3.6, "CCHCHCC*": 0.15}, "most_limiting_step": "CCHCHCHC* → CHCHC* + CHC*, in the dose and purge of H2. Its barrier on the bare face is 1.15 eV. Made ten times faster both ways, it raises the growth a few cycles later from 0.0037 to 0.39, the most of 30 tried that pile up no residue. Over the last 20 of 200 more cycles the mean growth is 0.44 with that haste, and 0.0037 without."}}, "optB88-vdW": {"outcomes": {"50 to 150 °C": "no growth of Rh", "175 to 650 °C": "self-limited growth"}, "°C": [100, 150, 200, 250, 300, 350, 400], "Rh in a cycle": [0, 0.12, 0.74, 1.6, 3.0, 2.5, 2.5], "Rh from the precursor alone, with no sink for its carbon": [0, 0, 0, 0, 0, 0, 0.025], "Rh from the precursor alone, if its residues can form solids, and its carbon graphite, with no barrier": [0, 0, 0, 0, 0, 4.0, 3.9], "where_the_layer_swings_from_cycle_to_cycle_so_that_the_last_ones'_mean_is_given": "225 °C", "C left in broken ligands by its first dose": [19, 19, 19, 18, 18, 17, 16], "at_150_°C_where_the_cycles_give_no_growth": {"left_on_each_nm2": {"CCHCHCHC*": 3.4, "CHC*": 0.17, "CCHCHCC*": 0.15, "CHCHC*": 0.092}, "most_limiting_step": "CCHCHCHC* → CHCHC* + CHC*, in the dose and purge of H2. Its barrier on the bare face is 1.24 eV. Made ten times faster both ways, it raises the growth a few cycles later from 0.12 to 0.55, the most of 30 tried that pile up no residue. Over the last 20 of 200 more cycles the mean growth is 0.55 with that haste, and 0.12 without."}}, "RPBE": {"outcomes": {"50 °C": "self-limited growth", "75 to 100 °C": "no growth of Rh", "125 to 375 °C": "self-limited growth", "400 to 650 °C": "etching"}, "°C": [100, 150, 200, 250, 300, 350, 400], "Rh in a cycle": [0.05, 3.6, 3.0, 2.7, 2.5, 2.3, -1.1], "Rh from the precursor alone, with no sink for its carbon": [0, 0, 0, 0, 0, 0, 0], "Rh from the precursor alone, if its residues can form solids, and its carbon graphite, with no barrier": [0.0058, 0.016, 0, 5.8, 5.8, 8.0, 5000], "still_changing_in_the_last_cycle": "100 °C", "earlier_cycles_that_did_grow_where_the_last_doesn't,_if_ten_or_more": {"75 °C": 15}, "C left in broken ligands by its first dose": [11, 14, 14, 12, 12, 12, 11]}, "rev-vdW-DF2, if every adsorbate crowds every other": {"50 to 275 °C": "no growth of Rh, with solid RhO2 favoured", "300 to 650 °C": "self-limited growth"}}, "one_simulated_cycle": {"about": "Cycle 3 of rev-vdW-DF2's simulation at 275 °C, on each nm². Only the largest amounts are given.", "doses": [{"dose": "Rh(CH2CHCHCH2)Cp", "gases_given_off_less_taken_up": {"H2(g)": 6.1, "Rh(CH2CHCHCH2)Cp(g)": -2.8, "CH2CHCHCH2(g)": 1.8, "CpH(g)": 0.018}, "left_after_its_purge": {"CCHCHCC*": 2.7, "CHCHC*": 1.1, "C*": 0.95}}, {"dose": "O3", "gases_given_off_less_taken_up": {"O2(g)": 100000, "O3(g)": -70000, "CO2(g)": 18, "H2O(g)": 3.8, "CO(g)": 0.0081}, "left_after_its_purge": {"O*": 21, "RhO2*": 0.21}}, {"dose": "H2", "gases_given_off_less_taken_up": {"H2(g)": -22, "H2O(g)": 22}, "left_after_its_purge": {}}]}, "simulated_window_up_to_400_°C": {"rev-vdW-DF2": "150 to 400 °C", "r²SCAN+rVV10": "150 to 400 °C", "optB88-vdW": "175 to 400 °C", "RPBE": "50 and 125 to 375 °C", "agreement": "All have one, and share 175 to 375 °C.", "rev-vdW-DF2, if every adsorbate crowds every other": "300 to 400 °C", "what the precursor's own deposition leaves of each window if its carbon can also become graphite with no barrier": {"rev-vdW-DF2": "150 to 300 °C", "r²SCAN+rVV10": "150 to 350 °C", "optB88-vdW": "175 to 325 °C", "RPBE": "50 and 125 to 225 °C"}, "caveat": "Within rev-vdW-DF2's window, a long dose of the precursor by itself favours solid C. It might go on decomposing on that solid, which the model can't show, so a real window may end far lower.", "solids_within_a_cycle": "At 275 °C rev-vdW-DF2 favours solid C after Rh(CH2CHCHCH2)Cp, by 1.10 eV an atom; and RhO2 after O3, by 1.03 eV an atom. The model keeps such atoms on top, for another dose to remove, so a real film may be less pure, or that solid."}}